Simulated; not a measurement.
{"formula": "YSc3S6", "space_group": "P2_1/m", "property": "Seebeck coefficient against doping and temperature", "of": {"carriers": "holes"}, "method": {"name": "Boltzmann equation at a constant relaxation time, on HSE06's bands with spin–orbit coupling, as our own script fitted them to its levels and r²SCAN's", "program": "The DFT code and BoltzTraP2 26.3.1", "known_error": "In our only tests with gaps over 1 eV in r²SCAN, on three oxides and TiCoSb, whose gaps reach 2.2 eV, it fell short of all 14 measured coefficients, typically by a third. Our checks add no k-points between the lines that a note describes, so a value can occasionally be off by several times what they show, above all where many bands cross near an edge, as in a supercell."}, "notes": ["Each mass is that of one parabolic band with as many holes and the same conductivity or Seebeck coefficient.", "The values without an axis are for grains of all orientations side by side. In so low a symmetry the axes are the conductivity's principal ones, which are found anew at each doping and temperature.", "While one sign of carrier conducts, the coefficient depends on how the relaxation time changes with energy, and not on its length. The second set of values has scattering in proportion to the density of states, which in doped crystals missed measurements by more, nearly always falling short, and sometimes had the wrong sign.", "The highest power factor is sought among the dopings of 10¹⁷ to 10²¹ per cm³ that give the coefficient the carriers' own sign, and leave the Fermi level within 0.5 eV of the gap.", "Doping only moves the Fermi level in the static crystal's bands, which is crude at 10²¹ per cm³. Phonon drag and polarons are left out, and whether the crystal can be so doped or so heated isn't calculated."], "values": {"net_doping_per_cm3": [1e+18, 1e+19, 1e+20, 1e+21], "seebeck_coefficient_microvolt_per_K": {"300 K": [468, 273, 104, 9], "600 K": [553, 356, 168, 31], "900 K": [600, 403, 210, 59]}, "seebeck_coefficient_with_scattering_by_density_of_states_microvolt_per_K": {"300 K": [424, 231, 71, -6], "600 K": [506, 309, 123, -9], "900 K": [550, 352, 160, 1]}, "seebeck_coefficient_by_axis_microvolt_per_K": {"best conducting": {"300 K": [463, 268, 98, -6], "600 K": [543, 346, 156, 3], "900 K": [584, 386, 192, 20]}, "second": {"300 K": [482, 287, 117, 35], "600 K": [577, 380, 193, 72], "900 K": [638, 441, 250, 109]}, "third": {"300 K": [479, 284, 114, 5], "600 K": [568, 371, 182, 26], "900 K": [616, 418, 223, 58]}}, "conductivity_over_relaxation_time_1e18_per_ohm_m_s": {"300 K": [0.044, 0.44, 4.1, 21], "600 K": [0.04, 0.4, 3.7, 20], "900 K": [0.035, 0.34, 3.2, 19]}, "conductivity_over_relaxation_time_by_axis_1e18_per_ohm_m_s": {"best conducting": {"300 K": [0.094, 0.93, 8.3, 32], "600 K": [0.08, 0.79, 7.3, 29], "900 K": [0.066, 0.65, 6.0, 26]}, "second": {"300 K": [0.021, 0.21, 2.2, 21], "600 K": [0.022, 0.22, 2.2, 21], "900 K": [0.022, 0.22, 2.2, 21]}, "third": {"300 K": [0.017, 0.18, 1.8, 11], "600 K": [0.017, 0.17, 1.7, 11], "900 K": [0.016, 0.16, 1.6, 10]}}, "undoped_seebeck_coefficient_microvolt_per_K": {"900 K": 30}, "undoped_seebeck_coefficient_with_scattering_by_density_of_states_microvolt_per_K": {"900 K": 12}, "undoped_seebeck_coefficient_by_axis_microvolt_per_K": {"best conducting": {"900 K": 581}, "second": {"900 K": -507}, "third": {"900 K": -7}}, "undoped_conductivity_over_relaxation_time_1e18_per_ohm_m_s": {"900 K": 0.00034}, "undoped_conductivity_over_relaxation_time_by_axis_1e18_per_ohm_m_s": {"best conducting": {"900 K": 0.00042}, "second": {"900 K": 0.00042}, "third": {"900 K": 0.00017}}, "undoped_carriers_of_each_sign_per_cm3": {"900 K": 5000000000000000.0}, "fermi_level_below_the_valence_band_top_eV": {"300 K": [-0.08, -0.01, 0.08, 0.36], "600 K": [-0.21, -0.09, 0.06, 0.35], "900 K": [-0.37, -0.19, 0.01, 0.33]}, "conductivity_mass_in_electron_masses": {"300 K": [0.64, 0.64, 0.69, 1.3], "600 K": [0.71, 0.71, 0.76, 1.4], "900 K": [0.82, 0.82, 0.87, 1.5]}, "seebeck_mass_in_electron_masses": {"300 K": [0.82, 0.82, 0.81, null], "600 K": [0.79, 0.79, 0.77, 0.52], "900 K": [0.76, 0.76, 0.75, 0.67]}, "highest_power_factor_over_relaxation_time_1e10_W_per_m_K2_s": {"300 K": 4.7, "600 K": 10, "900 K": 15}, "doping_at_that_power_factor_per_cm3": {"300 K": 5e+19, "600 K": 1e+20, "900 K": 2e+20}, "seebeck_coefficient_at_that_power_factor_microvolt_per_K": {"300 K": 146, "600 K": 162, "900 K": 171}, "gap_of_these_bands_eV": 1.55}, "structure": {"cell": {"a": 10.63, "b": 3.762, "c": 10.804, "beta": 109.54}, "sites": [["Y", "2e", 0.0488, 0.25, 0.1974], ["Sc", "2e", 0.1612, 0.25, 0.5878], ["Sc", "2e", 0.441, 0.25, 0.3348], ["Sc", "2e", 0.682, 0.25, 0.9992], ["S", "2e", 0.1177, 0.25, 0.965], ["S", "2e", 0.3929, 0.25, 0.559], ["S", "2e", 0.4744, 0.25, 0.1129], ["S", "2e", 0.7335, 0.25, 0.7697], ["S", "2e", 0.7995, 0.25, 0.2504], ["S", "2e", 0.92, 0.25, 0.5913]], "relaxed_in": "r²SCAN", "starting_structure": "a calculated one from the Alexandria database"}, "ground_state": {"method": "r²SCAN", "program": "dft", "energy_above_hull_meV_per_atom": 30, "magnetic_order": "none"}, "notes_on_the_results": {"notes": ["The bands are r²SCAN's, corrected by a fit to HSE06's own levels at 36 k-points. Near the edges the fit misses a point that is left out of it by about 3 meV, on average.", "The bands have a gap of 1.55 eV, against a gap of 1.03 eV in r²SCAN with spin–orbit coupling.", "Within 0.3 eV of their top, the valence bands have maxima at Γ (one valley).", "The sums count the calculated bands' states within 1.2 eV of the band edges, with BoltzTraP2's limit on the Fermi function's argument (fd._FD_XMAX) set to 60. For the second set, our script finds the mean squared velocity at each energy in bins of 0.005 meV, on up to eight randomly shifted k-meshes.", "BoltzTraP2 interpolated the bands from 414 k-points that symmetry leaves distinct, and misses further points near the edges by about 1 meV. The crystal's lattice planes lie up to 10.2 Å apart, so each k-point near a band edge was put on a line of 12 across the zone, at right angles to those planes. As a check, the sums were repeated with lines of half as many, and with a Fourier series that is smoother from one line to the next, each time with other random shifts. That changes the given tables of Seebeck coefficients and conductivities by 4% or less, with a coefficient's size taken as at least 86 μV/K and at most 500. Any that it changes by over 5%, or doesn't give, is null, as is an axis's coefficient wherever its conductivity is. So is any mass or power factor that rests on one, or itself changes by over 10%, or whose best doping isn't settled. A Seebeck mass is also null where the coefficient is under 10 μV/K in size.", "The undoped values hang on the gap, and the coefficient above all on the assumption that electrons and holes have the same relaxation time. At 900 K they hold only for a perfect crystal, since a real one's defects can outnumber so few carriers. At 300 and 600 K so few carriers cross the gap that they aren't given.", "The remaining notes are on the crystal's structure and ground state.", "The crystal lies 30 meV per atom above another structure of this formula, one from our own calculations in space group C2/m.", "At its size, the gap in r²SCAN is typically 20 to 40% too narrow, by our tests, and can be under half the real one."]}, "run_times": {"this_property": ["r²SCAN+SOC single point with band energies, 5 runs (20 atoms, 24 k-points): from 18 s (bands at 6 k-points) to 54 s (bands at 82 k-points) on 16 vCPUs, summing to 3.3 min.", "Gaussian-process model of a hybrid's correction to the bands, 3 runs: 1 to 2 s each on 4 vCPUs (Intel Xeon), summing to 4 s.", "HSE06+SOC single point with band energies, 4 runs (20 atoms, 15 k-points, light settings): from 61 s (bands at 9 k-points) to 1.8 min (bands at 6 k-points) on 32 vCPUs, summing to 5.5 min.", "r²SCAN+SOC single point with band energies, 3 runs (20 atoms, 24 k-points): from 1.9 min (bands at 81 k-points) to 4.1 min (bands at 80 k-points) on 16 vCPUs (Intel Xeon), summing to 8.0 min.", "BoltzTraP2, band interpolation and Boltzmann transport, 3 runs (20 atoms, 12 bands): from 15 s (369 irreducible k-points) to 21 s (414 irreducible k-points) on 4 vCPUs (AMD EPYC), summing to 55 s.", "BoltzTraP2, band interpolation and search for valleys (20 atoms, 12 bands, 178 irreducible k-points): 3 s on 4 vCPUs (AMD EPYC).", "Together these used 6.0 vCPU-hours."]}}